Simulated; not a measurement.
{"material": "amorphous SiO₂/largely crystalline HfO₂ with an oxide layer of 75% Ti and 25% Tb", "family": "dipole layers between amorphous silica and largely crystalline hafnia", "design": {"dopant": "Tb", "codopant": "Ti", "share": 75}, "added_cations_1e14_per_cm2": {"Tb": 1.81, "Ti": 5.44}, "method": "Learned potentials made this structure. NEP89 quenched the two films, and PET-MAD relaxed them, and then, with every mass set to 25 u, melted the middle of the stack at 5000 K, held it at 3200 K for 4.5 ps, cooled it to 1400 K in 9 ps and then to 100 K, and relaxed it. r²SCAN in our DFT code at 500 eV (PAW, Γ point, dipole correction) then relaxed it for up to 12 steps, towards 0.12 eV/Å. Atoms tagged 0 stayed where the potentials put them, and those tagged 2 moved as one body. The undoped stacks' and crystalline oxides' values were calculated beforehand in our DFT code, with the same PAW files. A threshold shift is the vacuum step of a blank, which is the same stack with a layer of HfO₂, less this stack's. The learned potential is poor for open 4f shells, so it melted Y in place of Tb, and only the DFT relaxation tells the two apart. There Tb is trivalent, with its 4f electrons held in the core, so their levels are left out of the gap.", "check_against_measurements": "This method missed its check: for six elements, differences between mean shifts were 0.32 V off, where 0.25 was allowed and predicting no change gives 0.44. That supports a large change's direction, and not its size. The other quantities are unchecked. No measured shift was compared for Tb. Measured with Ti alone, in other stacks: about +0.25 V for 1 nm of its oxide (Maeng et al., Applied Physics Letters 96, 082905, 2010).", "limits": "There is no silicon channel, gate metal or fixed charge, and the layer was put at the interface by hand. The potentials have no explicit long-range electrostatics. PET-MAD's energies favour large dipoles more than r²SCAN's do, so it probably exaggerates differences between layers. The slab's free faces can set its gap. The melt's height is fixed by an assumed volume for each oxide, which the added thickness mostly repeats.", "note": "This is one small glass. Its step scatters from glass to glass by 0.6 to 1.2 V, depending on the layer, so only the mean of many is a prediction. A state's shares are as our DFT code divides it among the atoms, and another division would give other shares.", "caution": "Some of these results are doubtful; see the notes after them.", "zero_of_the_shifts": "The blank only adds HfO₂ to HfO₂, which should shift nothing, yet its vacuum step lies 0.26 ± 0.05 V from that of the stack with no layer, for an unknown cause. So the zero of these shifts is unsure by about that much, and those from the blank were mostly more negative than the measured ones. This layer's mean shift is negative from the blank and positive from the stack with no layer, so the calculation doesn't show which way it moves a threshold.", "threshold_shift_of_all_cells_V": {"mean": -0.127, "standard_error": 0.06, "cells": 128, "mean_from_the_stack_with_no_layer": 0.138}, "r2SCAN": {"vacuum_step_hafnia_less_silica_eV": -1.356, "slab_gap_eV": 3.598, "highest_filled_state_shares": {"O": 0.95, "Si": 0.01, "Hf": 0.02, "Tb": 0.01, "Ti": 0.01}, "lowest_empty_state_shares": {"O": 0.19, "Si": 0.01, "Hf": 0.0, "Tb": 0.0, "Ti": 0.79}, "threshold_shift_V": -0.026, "largest_force_left_eV_per_angstrom": 0.107, "dopants": {"Tb": {"effective_coordination_number": 4.86, "oxygen_bond_angstrom": 2.257, "share_of_its_oxygens_on_Si": 0.36, "share_of_its_oxygens_on_Hf": 0.45}, "Ti": {"effective_coordination_number": 3.99, "oxygen_bond_angstrom": 1.836, "share_of_its_oxygens_on_Si": 0.6, "share_of_its_oxygens_on_Hf": 0.15}}, "Si_O_Si_bridges": 38, "oxygens_on_one_Si": 20, "O_O_bonds": 0}, "structure_from_the_learned_potentials": {"cell_angstrom": [10.5, 10.5, 29.0], "elements": "O O O O O O O O Si O Si O O O Si O Si O O Si O Si O O Si Si Si O O O Si O O O Si O Si O O O Si O O O O O O O O Si Si Si Si O Si O O O O Si O O Si O Si O Si O O O Si Si Hf O O Hf Hf O O O O Hf O O O O O Hf O Hf O O O O Hf O O Hf O Hf O Hf O O O O O O Hf O O O O Hf Hf Hf O Hf O O Hf O O O Hf O Hf O O O Hf Hf O O Hf O Hf O O O Hf O Hf O O Tb O O Ti Ti Ti O O O O O O Tb Ti O Ti O O O O Ti O", "tags": "00101010110110110010100000011110010101010110100010100010111100111010101121212222121221211112112121121212221122221211212211212212212211211112121111111111111111111111111", "positions_angstrom": [[5.346, 7.885, 5.501], [6.791, 5.822, 5.902], [7.027, 8.716, 12.207], [0.037, 2.566, 6.717], [8.128, 10.089, 10.294], [3.437, 4.273, 8.136], [9.01, 7.676, 10.703], [1.665, 0.792, 5.749], [2.31, 8.483, 13.402], [7.151, 2.02, 10.022], [1.586, 2.216, 6.511], [6.944, 4.567, 9.485], [1.661, 10.335, 9.874], [2.336, 8.826, 7.247], [8.198, 0.93, 9.41], [1.791, 2.586, 10.096], [7.77, 0.373, 6.35], [4.191, 5.452, 5.878], [3.586, 5.426, 15.76], [1.474, 7.513, 7.724], [4.013, 10.097, 16.661], [8.383, 5.905, 6.171], [7.542, 0.557, 7.945], [5.347, 9.317, 7.698], [9.937, 8.491, 5.961], [5.214, 8.133, 8.812], [2.143, 9.734, 5.886], [0.613, 3.53, 13.059], [0.965, 8.998, 14.133], [3.946, 8.596, 9.744], [0.792, 1.205, 10.269], [5.153, 6.782, 7.897], [8.458, 3.424, 8.037], [2.531, 1.623, 13.323], [2.932, 2.97, 8.951], [3.605, 9.023, 14.21], [5.375, 6.476, 6.3], [5.678, 3.75, 14.24], [8.534, 5.994, 7.796], [2.523, 6.849, 13.511], [9.028, 3.075, 6.539], [7.94, 5.64, 11.785], [9.657, 5.141, 9.983], [8.937, 9.77, 6.051], [2.304, 8.751, 11.8], [9.098, 7.178, 5.425], [3.725, 9.862, 5.445], [1.899, 6.135, 6.944], [9.842, 1.3, 9.454], [8.52, 4.809, 8.907], [7.665, 8.608, 10.733], [2.922, 4.879, 6.705], [5.168, 9.394, 6.069], [10.449, 7.977, 7.416], [6.39, 3.045, 15.546], [0.84, 8.941, 5.182], [6.542, 8.029, 9.709], [0.4, 1.196, 11.84], [0.084, 1.524, 14.515], [0.974, 1.927, 13.191], [6.382, 10.398, 5.636], [2.355, 1.893, 7.898], [2.379, 8.862, 10.181], [4.505, 2.786, 9.704], [6.112, 3.291, 10.129], [8.192, 1.866, 5.842], [4.577, 9.104, 15.517], [2.261, 3.598, 5.913], [1.641, 7.619, 9.355], [8.988, 4.465, 5.687], [9.348, 6.179, 11.243], [2.136, 5.802, 16.367], [3.88, 2.4, 23.393], [9.398, 2.304, 18.084], [2.59, 4.153, 23.763], [5.54, 7.561, 18.166], [1.214, 4.152, 22.293], [0.092, 9.402, 21.996], [7.872, 5.895, 21.802], [7.866, 9.397, 21.802], [1.431, 2.318, 18.23], [3.876, 9.4, 23.393], [1.266, 9.515, 18.261], [5.345, 5.901, 21.995], [5.03, 7.65, 23.814], [6.733, 4.21, 20.071], [2.618, 9.4, 21.81], [5.512, 4.039, 18.467], [9.918, 3.898, 16.374], [0.153, 3.988, 18.423], [6.675, 2.224, 18.271], [7.836, 7.649, 23.754], [6.71, 0.686, 20.272], [1.044, 5.445, 15.184], [1.213, 7.653, 22.295], [7.2, 6.305, 18.019], [2.585, 0.65, 23.764], [2.698, 9.387, 19.719], [1.471, 7.466, 19.969], [3.882, 5.9, 23.391], [9.179, 8.018, 19.407], [6.465, 4.152, 22.288], [4.149, 2.605, 18.068], [10.277, 7.653, 23.818], [5.032, 4.151, 23.815], [2.588, 7.653, 23.766], [4.926, 7.719, 16.298], [1.443, 4.182, 20.131], [9.125, 9.4, 23.386], [2.622, 5.904, 21.809], [0.094, 2.403, 21.997], [5.341, 9.402, 21.998], [3.982, 7.903, 19.459], [9.126, 2.401, 23.386], [5.186, 0.835, 17.699], [0.218, 0.73, 18.519], [5.028, 0.652, 23.817], [2.883, 2.385, 19.667], [7.835, 0.653, 23.75], [10.275, 0.651, 23.814], [0.285, 7.737, 18.054], [0.088, 6.129, 12.278], [7.838, 4.154, 23.763], [6.724, 7.62, 20.159], [6.458, 0.652, 22.285], [7.868, 2.409, 21.802], [7.704, 9.466, 19.731], [0.097, 5.903, 22.002], [10.279, 4.15, 23.816], [1.469, 0.681, 20.222], [1.211, 0.652, 22.293], [9.126, 5.899, 23.388], [4.524, 5.792, 18.325], [3.085, 4.448, 13.11], [6.46, 7.652, 22.284], [3.885, 0.484, 19.368], [2.918, 5.786, 19.628], [1.878, 7.302, 16.89], [1.94, 5.022, 17.825], [2.62, 2.398, 21.811], [8.286, 6.075, 19.688], [5.342, 2.402, 21.997], [8.019, 2.32, 19.69], [7.882, 2.379, 15.26], [8.689, 9.905, 14.207], [8.508, 5.683, 16.222], [7.95, 5.194, 14.308], [5.503, 6.304, 13.277], [3.972, 5.728, 14.002], [1.232, 5.164, 13.356], [9.521, 2.172, 15.91], [9.667, 8.036, 16.329], [9.857, 5.899, 18.174], [6.381, 9.522, 18.175], [9.155, 0.44, 19.717], [5.447, 1.798, 15.905], [9.184, 4.146, 19.826], [4.496, 2.367, 12.958], [6.773, 5.02, 12.998], [6.584, 4.246, 16.642], [10.049, 9.515, 15.204], [6.084, 0.915, 12.854], [6.014, 9.559, 14.94], [3.983, 4.092, 20.053], [5.885, 3.688, 11.694], [6.937, 10.025, 13.481], [9.988, 0.317, 16.626]]}, "structure_after_r2SCAN": {"cell_angstrom": [10.5, 10.5, 29.0], "elements": "O O O O O O O O Si O Si O O O Si O Si O O Si O Si O O Si Si Si O O O Si O O O Si O Si O O O Si O O O O O O O O Si Si Si Si O Si O O O O Si O O Si O Si O Si O O O Si Si Hf O O Hf Hf O O O O Hf O O O O O Hf O Hf O O O O Hf O O Hf O Hf O Hf O O O O O O Hf O O O O Hf Hf Hf O Hf O O Hf O O O Hf O Hf O O O Hf Hf O O Hf O Hf O O O Hf O Hf O O Tb O O Ti Ti Ti O O O O O O Tb Ti O Ti O O O O Ti O", "tags": "00101010110110110010100000011110010101010110100010100010111100111010101121212222121221211112112121121212221122221211212211212212212211211112121111111111111111111111111", "positions_angstrom": [[5.346, 7.885, 5.501], [6.791, 5.822, 5.902], [6.924, 8.649, 12.177], [0.037, 2.566, 6.717], [8.102, 10.091, 10.324], [3.437, 4.273, 8.136], [8.989, 7.687, 10.721], [1.665, 0.792, 5.749], [2.212, 8.298, 13.381], [7.176, 2.014, 9.998], [1.586, 2.216, 6.511], [6.932, 4.568, 9.466], [1.694, 10.283, 9.866], [2.336, 8.826, 7.247], [8.212, 0.902, 9.4], [1.803, 2.53, 10.101], [7.77, 0.373, 6.35], [4.191, 5.452, 5.878], [3.372, 5.057, 15.744], [1.474, 7.513, 7.724], [3.818, 9.767, 16.631], [8.383, 5.905, 6.171], [7.542, 0.557, 7.945], [5.347, 9.317, 7.698], [9.937, 8.491, 5.961], [5.214, 8.133, 8.812], [2.143, 9.734, 5.886], [0.545, 3.47, 12.78], [0.844, 8.761, 14.115], [3.946, 8.565, 9.758], [0.789, 1.136, 10.22], [5.153, 6.782, 7.897], [8.458, 3.424, 8.037], [2.386, 1.549, 13.279], [2.932, 2.97, 8.951], [3.495, 8.938, 14.117], [5.375, 6.476, 6.3], [5.458, 3.498, 14.159], [8.534, 5.994, 7.796], [2.49, 6.685, 13.577], [9.028, 3.075, 6.539], [7.878, 5.693, 11.852], [9.607, 5.139, 10.027], [8.937, 9.77, 6.051], [2.229, 8.598, 11.785], [9.098, 7.178, 5.425], [3.725, 9.862, 5.445], [1.899, 6.135, 6.944], [9.859, 1.236, 9.372], [8.52, 4.809, 8.907], [7.637, 8.602, 10.734], [2.922, 4.879, 6.705], [5.168, 9.394, 6.069], [10.449, 7.977, 7.416], [6.141, 2.737, 15.453], [0.84, 8.941, 5.182], [6.558, 8.026, 9.672], [0.312, 1.08, 11.758], [-0.116, 1.587, 14.359], [0.848, 1.884, 13.078], [6.382, 10.398, 5.636], [2.355, 1.893, 7.898], [2.372, 8.797, 10.185], [4.498, 2.764, 9.7], [6.129, 3.268, 10.083], [8.192, 1.866, 5.842], [4.432, 8.862, 15.44], [2.261, 3.598, 5.913], [1.643, 7.569, 9.344], [8.988, 4.465, 5.687], [9.29, 6.189, 11.276], [1.911, 5.469, 16.301], [3.573, 2.09, 23.296], [9.131, 2.002, 17.993], [2.284, 3.843, 23.666], [5.241, 7.268, 18.056], [0.908, 3.842, 22.196], [-0.214, 9.092, 21.899], [7.565, 5.585, 21.705], [7.56, 9.087, 21.704], [1.156, 2.016, 18.136], [3.57, 9.09, 23.296], [0.964, 9.198, 18.169], [5.039, 5.591, 21.898], [4.724, 7.34, 23.717], [6.437, 3.939, 19.971], [2.312, 9.09, 21.713], [5.234, 3.75, 18.361], [9.636, 3.658, 16.32], [-0.14, 3.679, 18.345], [6.418, 1.955, 18.195], [7.53, 7.339, 23.657], [6.406, 0.372, 20.162], [0.871, 5.143, 15.071], [0.907, 7.343, 22.198], [6.891, 6.009, 17.92], [2.279, 0.34, 23.667], [2.405, 9.099, 19.627], [1.175, 7.158, 19.882], [3.576, 5.59, 23.294], [8.881, 7.695, 19.323], [6.159, 3.842, 22.191], [3.883, 2.301, 18.011], [9.97, 7.343, 23.721], [4.726, 3.841, 23.718], [2.282, 7.343, 23.669], [4.696, 7.406, 16.13], [1.152, 3.874, 20.044], [8.818, 9.09, 23.288], [2.315, 5.594, 21.712], [-0.212, 2.092, 21.9], [5.034, 9.092, 21.901], [3.684, 7.621, 19.347], [8.82, 2.091, 23.289], [4.944, 0.544, 17.666], [-0.051, 0.433, 18.39], [4.722, 0.342, 23.72], [2.592, 2.093, 19.576], [7.528, 0.343, 23.653], [9.968, 0.341, 23.717], [0.025, 7.405, 18.006], [0.052, 6.146, 12.278], [7.531, 3.844, 23.666], [6.411, 7.305, 20.062], [6.151, 0.342, 22.188], [7.562, 2.099, 21.705], [7.419, 9.145, 19.64], [-0.209, 5.593, 21.904], [9.973, 3.84, 23.719], [1.156, 0.379, 20.12], [0.905, 0.342, 22.196], [8.82, 5.589, 23.291], [4.233, 5.505, 18.237], [3.042, 4.355, 12.98], [6.154, 7.342, 22.187], [3.59, 0.184, 19.301], [2.636, 5.48, 19.537], [1.626, 6.961, 16.848], [1.662, 4.685, 17.744], [2.314, 2.088, 21.714], [7.965, 5.756, 19.596], [5.036, 2.092, 21.9], [7.753, 2.003, 19.596], [7.613, 2.017, 15.183], [8.588, 9.749, 14.13], [8.24, 5.434, 16.142], [7.93, 4.636, 14.222], [5.526, 6.097, 13.476], [3.936, 5.495, 14.058], [1.182, 5.054, 13.255], [9.298, 1.943, 15.77], [9.41, 7.742, 16.256], [9.558, 5.59, 18.105], [6.127, 9.198, 18.078], [8.858, 0.11, 19.56], [5.196, 1.516, 15.882], [8.89, 3.83, 19.748], [4.325, 2.251, 12.707], [6.736, 4.826, 12.96], [6.334, 3.952, 16.54], [9.876, 9.193, 15.151], [5.931, 0.782, 12.847], [5.902, 9.327, 14.942], [3.694, 3.802, 19.963], [5.892, 3.618, 11.645], [6.793, 9.907, 13.489], [9.871, 0.1, 16.428]]}, "notes_on_the_results": {"known_limit": "Where our DFT code holds a lanthanide's 4f shell in the core, it uses pslibrary's PAW files with an added f projector. That projector was set by agreement with VASP, so a repeat in VASP isn't wholly independent. "}, "run_times": ["melt and quench of 2 cells with the learned potential PET-MAD, 64 runs (167 atoms): 2,082 to 5,155 s each on 4 vCPUs (AMD EPYC, Intel Xeon).", "r²SCAN relaxation in our DFT code, 128 runs (167 atoms): 120 to 1,335 s each on 16 vCPUs (AMD EPYC, Intel Xeon).", "HSE06 single point in our DFT code, 4 runs (167 atoms): 457 to 1,070 s each on 16 vCPUs (AMD EPYC, Intel Xeon)."]}